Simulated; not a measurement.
{"formula": "LaScGe2O7", "space_group": "C2", "property": "refractive index and optical absorption", "method": {"name": "r²SCAN by independent particles, moved to HSE06's gap, without excitons, local fields, phonons or spin–orbit coupling", "program": "dft", "known_error": "In our tests on 54 crystals with direct gaps over 1.2 eV, it missed the refractive index measured below the gap by 3% on average, while Abbe numbers were about a quarter too high, and absorption near the edge was often only half the measured."}, "notes": ["r²SCAN misplaces the f levels of La, so the transitions from or to them are unreliable.", "The remaining notes are on the crystal's structure and ground state.", "The gap in r²SCAN is typically 20 to 30% too narrow, by our tests."], "structure": {"cell": {"a": 7.082, "b": 8.912, "c": 4.857, "beta": 100.08}, "sites": [["La", "2a", 0, 0, 0], ["Sc", "2a", 0, 0.5963, 0], ["Ge", "4c", 0.2228, 0.2788, 0.4229], ["O", "2b", 0, 0.2075, 0.5], ["O", "4c", 0.115, 0.7853, 0.2654], ["O", "4c", 0.1969, 0.4443, 0.228], ["O", "4c", 0.2242, 0.6298, 0.7859]], "relaxed_in": "r²SCAN", "starting_structure": "a calculated one from the Alexandria database"}, "values": {"refractive_index_at_long_wavelengths": 1.83, "electronic_permittivity": 3.35, "refractive_index_at_589_nm": 1.86, "refractive_index_at_589_nm_by_polarisation": {"at 12° from c": 1.82, "along b": 1.86, "at 22° from a": 1.88}, "birefringence_at_long_wavelengths": 0.061, "birefringence_at_589_nm": 0.064, "abbe_number": 46, "onset_of_direct_absorption_at_1_per_μm_eV": 5.91, "onset_above_band_gap_eV": 0.14, "onset_of_direct_absorption_at_10_per_μm_eV": 6.63, "direct_absorption_at_589_nm_per_μm": 0, "efficiency_of_an_ideal_solar_cell_0.5_μm_thick_by_direct_absorption_percent": 0.0}, "ground_state": {"method": "r²SCAN", "program": "dft", "energy_above_hull_meV_per_atom": 10, "magnetic_order": "none"}, "notes_on_the_results": {"notes": ["Every transition is moved up by 1.11 eV, which makes the least direct gap 5.77 eV, as in HSE06. That is also its band gap.", "The transition across r²SCAN's least direct gap, at Γ, is allowed: its Kane energy 2|p|²/m is 1.28 eV, as a mean over polarisations.", "Some polarisation reaches 1 per μm at 5.79 eV, and at 6.26 eV all of them do, a spread of 0.48 eV. The first polarisation lies at 35° from c and the last along b, 90° apart.", "Up to 13 eV, the mean ε₂, smoothed, has peaks of 4.5 at 7.6 eV, 4.0 at 8.5 eV and 3.9 at 10.7 eV.", "The onsets share the error of HSE06's gap. In our tests on crystals other than halides to which it gave 4 to 6 eV, HSE06 missed 14 measured band gaps by 0.4 eV on average, nearly always too narrow, and 28 edges of absorption by as much, either way."]}, "run_times": {"this_property": ["HSE06 single point with band energies (11 atoms, 36 k-points, bands at 4 k-points): 15 s on 16 vCPUs (AMD EPYC).", "r²SCAN single point with independent-particle optics, 2 runs (11 atoms, 120 k-points): 29 s (1 k-point for the optics, 39 empty bands) and 4.3 min (51 empty bands) on 4 vCPUs (AMD EPYC).", "Together these used 23 vCPU-minutes."]}}